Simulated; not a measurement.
{"material": "amorphous As₄₄Ge₂₂Se₃₄", "nominal_atomic_percent": {"As": 44.0, "Ge": 22.0, "Se": 34.0}, "how_its_cells_were_made": "A learned potential (a NEP) cooled 6 melts of about 100 atoms (starting temperature 1200 K) at 0.7 K/ps, under 0.3 GPa, and another, PET-MAD, annealed them. VASP, in r²SCAN+rVV10 without spin, then relaxed each glass's atoms and volume at 0 K. The melts were cooled under a load, which was chosen to bring six trial glasses near their measured densities. So fast a quench leaves more disorder than a real glass has, and the composition may really crystallise or unmix.", "cell": "Number 4 of 6. One cell's values scatter about the glass's.", "atoms_in_the_cell": {"As": 44, "Ge": 22, "Se": 34}, "structure": {"method": "A learned potential's quench, last relaxed in r²SCAN+rVV10 by our DFT code.", "cubic_cell_side_angstrom": 14.095, "positions_angstrom": {"As": [[10.49, 4.65, 0.53], [5.41, 13.09, 11.92], [13.44, 1.61, 5.71], [4.16, 10.65, 5.34], [1.75, 2.56, 8.33], [0.16, 13.24, 7.85], [0.31, 3.74, 9.89], [11.26, 6.69, 5.61], [11.96, 8.13, 10.59], [10.62, 1.29, 13.1], [3.17, 9.66, 3.32], [12.34, 4.72, 12.94], [11.18, 9.42, 12.54], [8.14, 1.13, 13.1], [7.0, 4.74, 7.49], [11.76, 0.54, 4.26], [1.2, 13.48, 13.4], [2.8, 6.89, 1.54], [12.71, 8.36, 0.12], [9.91, 4.62, 10.26], [5.62, 4.22, 13.86], [12.11, 7.56, 3.38], [5.86, 6.61, 6.41], [8.61, 12.78, 13.54], [2.36, 1.5, 10.49], [10.85, 4.39, 4.7], [4.01, 7.38, 3.67], [4.47, 1.71, 5.89], [14.01, 1.54, 10.96], [5.78, 0.12, 1.3], [8.47, 9.73, 6.05], [0.27, 7.64, 11.01], [12.58, 0.26, 9.37], [7.5, 0.11, 10.95], [7.23, 6.29, 4.4], [9.44, 12.71, 11.22], [2.08, 1.29, 2.35], [6.72, 1.96, 4.94], [10.78, 6.34, 11.86], [13.3, 4.03, 5.12], [6.29, 8.03, 2.93], [6.41, 11.59, 13.57], [11.36, 2.97, 11.47], [4.95, 1.2, 13.32]], "Ge": [[6.84, 5.76, 9.73], [6.25, 6.8, 0.48], [1.19, 10.23, 6.4], [2.53, 1.41, 14.01], [7.08, 9.79, 12.0], [5.86, 2.11, 2.65], [1.51, 9.37, 9.7], [5.07, 0.2, 7.72], [12.24, 12.02, 0.38], [3.64, 13.47, 2.28], [6.52, 10.12, 4.54], [7.15, 8.39, 7.55], [12.51, 11.9, 6.66], [12.07, 2.0, 7.72], [5.23, 8.97, 10.51], [9.17, 7.71, 4.82], [11.8, 5.23, 2.58], [7.61, 13.76, 5.15], [3.51, 4.57, 0.92], [4.98, 3.4, 7.62], [2.71, 13.07, 10.55], [9.94, 0.13, 5.9]], "Se": [[8.43, 7.52, 9.39], [3.56, 3.11, 2.98], [9.72, 2.07, 7.28], [13.12, 10.19, 1.62], [12.86, 9.62, 6.88], [12.53, 4.24, 8.48], [1.02, 9.12, 4.22], [1.83, 3.65, 13.59], [7.95, 8.03, 13.32], [13.46, 14.01, 0.82], [0.48, 11.69, 9.75], [9.92, 8.29, 2.62], [3.03, 4.61, 8.1], [2.62, 12.02, 0.67], [10.78, 2.35, 1.14], [8.76, 10.6, 10.41], [7.03, 3.88, 1.67], [7.31, 12.11, 3.41], [5.48, 1.85, 9.39], [10.04, 12.23, 1.31], [4.17, 7.94, 14.01], [12.66, 12.43, 4.32], [3.52, 12.64, 8.29], [10.35, 12.45, 7.43], [7.79, 4.37, 11.4], [5.58, 9.93, 8.4], [3.6, 12.88, 4.6], [4.76, 6.63, 10.47], [3.24, 9.98, 11.28], [12.35, 11.5, 12.18], [0.72, 8.65, 13.12], [2.1, 8.32, 7.73], [6.92, 12.88, 7.23], [13.87, 4.0, 2.75]]}}, "density": {"method": "The volume that VASP's r²SCAN+rVV10 gave after the learned potential's quench.", "known_error": "It was about 4% under the measured density in 32 chalcogenide glasses and films.", "g_per_cm3": 4.49}, "thermal_conductivity": {"method": "Calculated by the harmonic theory of Allen and Feldman, in r²SCAN+rVV10 without spin, by our plane-wave PAW DFT code. That relaxed the cell's atoms again at its volume, to 0.003 eV/Å, and found its force constants by perturbation theory, at 300 eV and Γ. They were interpolated to 4×4×4 wavevectors, with the long-ranged forces of the Born charges. A mode's diffusivity sums its couplings to the others by the heat flux, and we gave that sum's delta function a Gaussian's standard deviation of 0.45 meV, which is four spacings of the lower half of the modes. The modes have Bose–Einstein statistics, and the structure is frozen at every temperature. Anharmonicity, the long free paths of sound waves, any electrons' heat and a film's interfaces are left out.", "known_error": "It usually reads low, and it failed its check on changes. For about 35 chalcogenide glasses and films at room temperature, it gave a median of about 0.75 of the measured value, and 0.6 to 1.15 for eight in ten. Most bulk selenides read about 0.7, as did Ge₂Sb₂Te₅, the best-measured film, while one laboratory's films and two Te-rich glasses mostly read high. It followed the changes among bulk Ge–Ga–Se glasses, but among like tellurides it did worse than assuming none. Other temperatures are unchecked, and many such glasses soften or crystallise below 600 K.", "at_300_k_w_per_m_k": 0.146, "along_x_y_and_z_at_300_k_w_per_m_k": [0.148, 0.163, 0.126], "by_temperature_w_per_m_k": {"100 K": 0.13, "150 K": 0.139, "200 K": 0.143, "250 K": 0.145, "300 K": 0.146, "400 K": 0.147, "500 K": 0.148, "600 K": 0.148}}, "dielectric_response": {"method": "Perturbation theory in r²SCAN+rVV10 by our DFT code, on one shifted k-point, with the ions' part from the harmonic modes at Γ. One soft mode can dominate that part in a cell.", "known_error": "These weren't checked against measurements, and defect levels in a quenched cell's gap can inflate them. In 99 chalcogenide cells the electronic constant was a median 6% above that of a method in VASP, and the static one 9%. In this cell, the program warned that the k-points may be too few for this response.", "electronic_dielectric_constant": 10.3, "static_dielectric_constant": 16.1, "mean_born_charges_e": {"As": 0.14, "Ge": 2.0, "Se": -1.48}}, "run_times": ["r²SCAN+rVV10 relaxation, perturbation theory with a field and Allen–Feldman sums in our DFT code (100 atoms): 1,032 s on 16 vCPUs (AMD EPYC)."]}